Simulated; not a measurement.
{"formula": "NaNp2Cl8", "space_group": "C2/m", "property": "Bader charges", "method": {"name": "r²SCAN+U (U = 1 eV on Np), with Bader's analysis of the density", "program": "our DFT code", "known_error": "In our tests on over 100 crystals, our DFT code's and VASP's mean charges of an element differed by 0.01 e in the median, and by about 0.3 e at most, in perchlorates, where our DFT code's match a calculation with all the electrons."}, "notes": ["Sites are numbered by element in the order of the structure's list, and are given only where an element's atoms differ by 0.05 e or more.", "A Bader charge is not an oxidation state: in a salt it's usually smaller, and in an alloy it also counts how the atoms share the space.", "Our own script averages the atoms' charges, and gives any maximum of the density on a bond between two like atoms of a non-metal or metalloid to those atoms.", "The values leave out spin–orbit coupling.", "The remaining notes are on the crystal's structure and ground state.", "The ground state's moments on neptunium are the spins alone, without the orbital moments that spin–orbit coupling brings. The real moments on neptunium, and their order, may be quite different, or they may vanish.", "The ground state's two gaps alone don't show whether spin–orbit coupling has inverted the bands.", "r²SCAN+U can choose the wrong magnetic order, or give one to a crystal that really has none."], "caution": "The crystal's structure or ground state is in some doubt; see the notes after the results.", "structure": {"cell": {"a": 10.949, "b": 8.607, "c": 7.103, "beta": 102.45}, "sites": [["Na", "2a", 0, 0, 0], ["Np", "4i", 0.311, 0, 0.551], ["Cl", "4i", 0.1961, 0, 0.8324], ["Cl", "4i", 0.4377, 0, 0.2607], ["Cl", "8j", 0.1346, 0.1921, 0.3229]], "relaxed_in": "r²SCAN+U (U = 1 eV on Np)", "starting_structure": "a calculated one from the Open Quantum Materials Database"}, "values": {"mean_charges_e": {"Na": 0.9, "Np": 2.27, "Cl": -0.68}, "charges_of_unlike_sites_e": {"Cl1": -0.67, "Cl2": -0.65, "Cl3": -0.7}, "mean_basin_volumes_Å3": {"Na": 10.1, "Np": 19.3, "Cl": 33.1}}, "ground_state": {"method": "r²SCAN+U", "program": "our DFT code", "energy_above_hull_meV_per_atom": 48, "magnetic_order": "ferromagnetic", "kind_of_order_is_decided_in_this_method": false}, "notes_on_the_results": {"notes": ["The basins leave out 4% of the cell, where the density is under 0.001 electrons per bohr³.", "The remaining notes are on the crystal's structure and ground state.", "The magnetic order is undecided, since the lowest states are too close to rank with confidence.", "An order of the f orbitals shifts atoms by up to 0.06 Å, which is averaged out in the structure that is given."]}, "run_times": {"this_property": ["Our DFT code, r²SCAN+U single point with Bader charges (11 atoms, 144 k-points, spin-polarised): 87 s on 16 vCPUs (Intel Xeon)."]}}